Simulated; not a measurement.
{"formula": "ZrNbAs", "space_group": "Pmmn", "property": "Bader charges", "method": {"name": "r²SCAN, with Bader's analysis of the density", "program": "our DFT code", "known_error": "In our tests on over 100 crystals, our DFT code's and VASP's mean charges of an element differed by 0.01 e in the median, and by about 0.3 e at most, in perchlorates, where our DFT code's match a calculation with all the electrons."}, "notes": ["A Bader charge is not an oxidation state: in a salt it's usually smaller, and in an alloy it also counts how the atoms share the space.", "Our own script averages the atoms' charges, and gives any maximum of the density on a bond between two like atoms of a non-metal or metalloid to those atoms.", "Electrons between the atoms, as in an electride, count as an atom's unless the density has a maximum there."], "caution": "The crystal's structure or ground state is in some doubt; see the notes after the results.", "values": {"mean_charges_e": {"Zr": 1.31, "Nb": 0.43, "As": -1.74}, "mean_basin_volumes_Å3": {"Zr": 15.9, "Nb": 16.2, "As": 23.0}}, "structure": {"origin_choice": 2, "cell": {"a": 3.658, "b": 4.058, "c": 7.428}, "sites": [["Zr", "2a", 0.25, 0.25, 0.142], ["Nb", "2b", 0.25, 0.75, 0.5061], ["As", "2a", 0.25, 0.25, 0.7679]], "relaxed_in": "r²SCAN", "starting_structure": "a calculated one from the Alexandria database"}, "ground_state": {"method": "r²SCAN", "program": "our DFT code", "energy_above_hull_meV_per_atom": 61, "magnetic_order": "none"}, "notes_on_the_results": {"notes": ["The remaining notes are on the crystal's structure and ground state.", "The crystal lies 61 meV per atom above another structure of this formula, one built by analogy with a form of ZrNbP, in space group Pnma."]}, "run_times": {"this_property": ["Our DFT code, r²SCAN single point with Bader charges (6 atoms, 800 k-points): 40 s on 4 vCPUs (Intel Xeon)."]}}